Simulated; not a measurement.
{"formula": "Y2Ge2O7", "space_group": "P4_32_12", "property": "Seebeck coefficient against doping and temperature", "of": {"carriers": "holes"}, "method": {"name": "Boltzmann equation at a constant relaxation time, on HSE06's bands with spin–orbit coupling, as our own script fitted them to its levels and r²SCAN's", "program": "The DFT code and BoltzTraP2 26.3.1", "known_error": "In our only tests with gaps over 1 eV in r²SCAN, on three oxides and TiCoSb, whose gaps reach 2.2 eV, it fell short of all 14 measured coefficients, typically by a third. Our checks add no k-points between the lines that a note describes, so a value can occasionally be off by several times what they show, above all where many bands cross near an edge, as in a supercell."}, "notes": ["Each mass is that of one parabolic band with as many holes and the same conductivity or Seebeck coefficient.", "The values without an axis are for grains of all orientations side by side.", "While one sign of carrier conducts, the coefficient depends on how the relaxation time changes with energy, and not on its length. The second set of values has scattering in proportion to the density of states, which in doped crystals missed measurements by more, nearly always falling short, and sometimes had the wrong sign.", "Doping only moves the Fermi level in the static crystal's bands, which is crude at 10²¹ per cm³. Phonon drag and polarons are left out, and whether the crystal can be so doped or so heated isn't calculated.", "The remaining notes are on the crystal's structure and ground state.", "A real form can lie above another if it is made at high pressure or temperature. DFT can also misrank two forms, as r²SCAN puts rutile above anatase, and hcp Co above bcc.", "The gap in r²SCAN is typically 20 to 30% too narrow, by our tests."], "caution": "Some of these results are doubtful; see the notes after them.", "structure": {"cell": {"a": 6.814, "c": 12.411}, "sites": [["Y", "8b", 0.1243, 0.3527, 0.385], ["Ge", "8b", 0.0993, 0.1527, 0.8696], ["O", "4a", 0.196, 0.196, 0], ["O", "8b", 0.0313, 0.077, 0.6264], ["O", "8b", 0.0627, 0.6619, 0.3214], ["O", "8b", 0.143, 0.3151, 0.205]], "relaxed_in": "r²SCAN", "starting_structure": "a measured one from the Crystallography Open Database"}, "values": {"net_doping_per_cm3": [1e+18, 1e+19, 1e+20, 1e+21], "seebeck_coefficient_microvolt_per_K": {"300 K": [770, 572, 375, 188], "600 K": [849, 650, 452, 256], "900 K": [889, 690, 492, 295]}, "seebeck_coefficient_with_scattering_by_density_of_states_microvolt_per_K": {"300 K": [682, 484, 288, 109], "600 K": [798, 600, 402, 211], "900 K": [860, 661, 463, 269]}, "seebeck_coefficient_by_axis_microvolt_per_K": {"a": {"300 K": [806, 608, 411, 227], "600 K": [887, 689, 490, 294], "900 K": [920, 722, 523, 325]}, "c": {"300 K": [753, 555, 358, 167], "600 K": [null, null, null, null], "900 K": [null, null, null, null]}}, "conductivity_over_relaxation_time_1e18_per_ohm_m_s": {"300 K": [0.0026, 0.025, 0.25, 2.1], "600 K": [0.0014, 0.014, 0.14, 1.3], "900 K": [0.0011, 0.011, 0.11, 1.0]}, "conductivity_over_relaxation_time_by_axis_1e18_per_ohm_m_s": {"a": {"300 K": [0.0012, 0.012, 0.12, 1.1], "600 K": [0.00092, 0.0092, 0.092, 0.9], "900 K": [0.00081, 0.0081, 0.081, 0.8]}, "c": {"300 K": [0.0052, 0.052, 0.51, 4.2], "600 K": [null, null, null, null], "900 K": [null, null, null, null]}}, "fermi_level_below_the_valence_band_top_eV": {"300 K": [-0.17, -0.11, -0.05, 0.01], "600 K": [-0.41, -0.29, -0.17, -0.05], "900 K": [-0.67, -0.49, -0.31, -0.13]}, "conductivity_mass_in_electron_masses": {"300 K": [11, 11, 11, 13], "600 K": [20, 20, 20, 21], "900 K": [26, 26, 26, 27]}, "seebeck_mass_in_electron_masses": {"300 K": [8.5, 8.5, 8.5, 8.6], "600 K": [7.8, 7.8, 7.8, 7.7], "900 K": [7.1, 7.1, 7.1, 7.0]}, "highest_power_factor_over_relaxation_time_1e10_W_per_m_K2_s": {"300 K": 7.5, "600 K": 8.7, "900 K": 8.9}, "doping_at_that_power_factor_per_cm3": {"300 K": 1e+21, "600 K": 1e+21, "900 K": 1e+21}, "seebeck_coefficient_at_that_power_factor_microvolt_per_K": {"300 K": 188, "600 K": 256, "900 K": 295}, "gap_of_these_bands_eV": 5.82}, "ground_state": {"method": "r²SCAN", "program": "dft", "energy_above_hull_meV_per_atom": 8, "magnetic_order": "none"}, "notes_on_the_results": {"notes": ["The holes are so heavy that they may hop rather than move in bands, which the calculation assumes.", "The bands are r²SCAN's, corrected by a fit to HSE06's own levels at 34 k-points. Near the edges the fit misses a point that is left out of it by about 2 meV, on average.", "The bands have a gap of 5.82 eV, against a gap of 4.69 eV in r²SCAN with spin–orbit coupling.", "The sums count the calculated bands' states within 1.2 eV of the band edges, with BoltzTraP2's limit on the Fermi function's argument (fd._FD_XMAX) set to 60. For the second set, our script finds the mean squared velocity at each energy in bins of 0.005 meV, on up to eight randomly shifted k-meshes.", "BoltzTraP2 interpolated the bands from 207 k-points that symmetry leaves distinct, and misses further points near the edges by about 2 meV. The crystal's lattice planes lie up to 12.4 Å apart, so each k-point near a band edge was put on a line of 16 across the zone, at right angles to those planes. As a check, the sums were repeated with lines of half as many, and with a Fourier series that is smoother from one line to the next, each time with other random shifts. That changes the given tables of Seebeck coefficients and conductivities by 5% or less, with a coefficient's size taken as at least 86 μV/K and at most 500. Any that it changes by over 5%, or doesn't give, is null, as is an axis's coefficient wherever its conductivity is. So is any mass or power factor that rests on one, or itself changes by over 10%, or whose best doping isn't settled.", "The highest power factor is sought among the dopings of 10¹⁷ to 10²¹ per cm³ that give the coefficient the carriers' own sign, and leave the Fermi level within 0.5 eV of the gap. At 300, 600 and 900 K it is still rising at one of those limits.", "The remaining notes are on the crystal's structure and ground state.", "The crystal lies 8 meV per atom above another structure of this formula, one from the Materials Project in space group Fd-3m."]}, "run_times": {"this_property": ["r²SCAN+SOC single point with band energies, 4 runs (44 atoms, 16 k-points): from 41 s (bands at 4 k-points) to 2.0 min (bands at 41 k-points) on 16 vCPUs (AMD EPYC), summing to 4.9 min.", "Gaussian-process model of a hybrid's correction to the bands, 3 runs: 1 to 2 s each on 4 vCPUs (AMD EPYC), summing to 5 s.", "HSE06+SOC single point with band energies, 5 runs (44 atoms, 8 k-points, bands at 6 k-points, light settings): 15 to 20 min each on 8 vCPUs (AMD EPYC), summing to 84 min.", "r²SCAN+SOC single point with band energies, 4 runs (44 atoms, 16 k-points): from 2.0 min (bands at 41 k-points) to 6.2 min (bands at 42 k-points) on 16 vCPUs (Intel Xeon), summing to 14 min.", "BoltzTraP2, band interpolation and Boltzmann transport, 3 runs (44 atoms, 68 bands): from 54 s (111 irreducible k-points) to 73 s (207 irreducible k-points) on 4 vCPUs (AMD EPYC), summing to 3.2 min.", "Together these used 16 vCPU-hours."]}}